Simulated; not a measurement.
{"formula": "C14H9IN4O2", "space_group": "P2_1", "property": "electric field gradients and quadrupole couplings", "method": {"name": "r²SCAN+rVV10", "program": "dft", "known_error": "In our tests on 74 crystals, 83 quadrupole couplings of various elements lay typically 10% from the measured ones, and within 25% four times in five, though small ones can be far off."}, "notes": ["The gradients are for atoms at rest. Vzz is the tensor's principal value of largest size. A coupling is the size of eQVzz/h, for the isotope's tabulated quadrupole moment Q (Stone, IAEA, INDC(NDS)-0833, 2021). A site's number counts its element's sites in the structure's order.", "Spin–orbit coupling is left out, which can move the gradients at and beside I. In our tests it moved some heavy elements' by next to nothing, and Bi's in Bi₂Se₃ by over half.", "Our tests had no ²H, and no ¹⁴N in a molecule. Where water or a CH₃, NH₃ or NH₄ group turns, a measured coupling is an average, and can be far smaller."], "caution": "Some of these results are doubtful; see the notes after them.", "structure": {"cell": {"a": 5.457, "b": 10.958, "c": 11.005, "beta": 95.35}, "sites": [["C", "2a", -0.0034, 0, 0.0172], ["C", "2a", 0.0283, 0.6758, 0.4817], ["C", "2a", 0.0542, 0.4499, 0.0982], ["C", "2a", 0.0387, 0.304, 0.696], ["C", "2a", 0.0905, 0.7112, 0.3676], ["C", "2a", 0.0801, 0.1628, 0.2498], ["C", "2a", 0.0965, 0.9776, 0.8106], ["C", "2a", 0.1562, 0.2368, 0.4643], ["C", "2a", 0.1935, 0.0809, 0.0438], ["C", "2a", 0.2271, 0.3642, 0.6447], ["C", "2a", 0.2434, 0.1265, 0.1684], ["C", "2a", 0.2804, 0.3324, 0.5278], ["C", "2a", 0.2866, 0.061, 0.8331], ["C", "2a", 0.3308, 0.1144, 0.9475], ["H", "2a", -0.0082, 0.329, 0.7861], ["H", "2a", 0.0636, 0.9373, 0.7206], ["H", "2a", 0.1183, 0.6701, 0.7585], ["H", "2a", 0.12, 0.4779, 0.9112], ["H", "2a", 0.119, 0.5998, 0.5298], ["H", "2a", 0.2099, 0.3891, 0.1161], ["H", "2a", 0.236, 0.6636, 0.3265], ["H", "2a", 0.3293, 0.4377, 0.6919], ["H", "2a", 0.3972, 0.0856, 0.7603], ["O", "2a", 0.3665, 0.9483, 0.4654], ["O", "2a", 0.4058, 0.4362, 0.3627], ["N", "2a", 0.225, 0.1956, 0.351], ["N", "2a", 0.4552, 0.4098, 0.4705], ["N", "2a", 0.4655, 0.1785, 0.3351], ["N", "2a", 0.4758, 0.137, 0.2255], ["I", "2a", 0.4125, 0.7584, 0.0374]], "relaxed_in": "r²SCAN+rVV10", "starting_structure": "a measured one from the Crystallography Open Database"}, "values": {"sites": {"C1": {"Vzz_1e21_V_per_m2": 2.71, "asymmetry": 0.32}, "C2": {"Vzz_1e21_V_per_m2": 2.79, "asymmetry": 0.33}, "C3": {"Vzz_1e21_V_per_m2": 3.13, "asymmetry": 0.05}, "C4": {"Vzz_1e21_V_per_m2": 3.11, "asymmetry": 0.08}, "C5": {"Vzz_1e21_V_per_m2": 3.45, "asymmetry": 0.07}, "C6": {"Vzz_1e21_V_per_m2": -2.78, "asymmetry": 0.1}, "C7": {"Vzz_1e21_V_per_m2": 3.06, "asymmetry": 0.11}, "C8": {"Vzz_1e21_V_per_m2": -2.57, "asymmetry": 0.46}, "C9": {"Vzz_1e21_V_per_m2": 1.87, "asymmetry": 0.53}, "C10": {"Vzz_1e21_V_per_m2": 3.09, "asymmetry": 0.37}, "C11": {"Vzz_1e21_V_per_m2": -1.43, "asymmetry": 0.34}, "C12": {"Vzz_1e21_V_per_m2": -2.59, "asymmetry": 0.99}, "C13": {"Vzz_1e21_V_per_m2": 2.88, "asymmetry": 0.24}, "C14": {"Vzz_1e21_V_per_m2": -2.89, "asymmetry": 0.46}, "H1": {"Vzz_1e21_V_per_m2": 2.88, "asymmetry": 0.06, "isotope": "2H", "quadrupole_coupling_size_MHz": 0.199, "highest_NQR_line_MHz": 0.153}, "H2": {"Vzz_1e21_V_per_m2": 2.89, "asymmetry": 0.05, "isotope": "2H", "quadrupole_coupling_size_MHz": 0.2, "highest_NQR_line_MHz": 0.152}, "H3": {"Vzz_1e21_V_per_m2": 2.71, "asymmetry": 0.08, "isotope": "2H", "quadrupole_coupling_size_MHz": 0.188, "highest_NQR_line_MHz": 0.145}, "H4": {"Vzz_1e21_V_per_m2": 2.85, "asymmetry": 0.06, "isotope": "2H", "quadrupole_coupling_size_MHz": 0.197, "highest_NQR_line_MHz": 0.151}, "H5": {"Vzz_1e21_V_per_m2": 2.91, "asymmetry": 0.09, "isotope": "2H", "quadrupole_coupling_size_MHz": 0.201, "highest_NQR_line_MHz": 0.155}, "H6": {"Vzz_1e21_V_per_m2": 2.86, "asymmetry": 0.06, "isotope": "2H", "quadrupole_coupling_size_MHz": 0.198, "highest_NQR_line_MHz": 0.151}, "H7": {"Vzz_1e21_V_per_m2": 2.86, "asymmetry": 0.05, "isotope": "2H", "quadrupole_coupling_size_MHz": 0.198, "highest_NQR_line_MHz": 0.151}, "H8": {"Vzz_1e21_V_per_m2": 2.77, "asymmetry": 0.06, "isotope": "2H", "quadrupole_coupling_size_MHz": 0.191, "highest_NQR_line_MHz": 0.146}, "H9": {"Vzz_1e21_V_per_m2": 2.9, "asymmetry": 0.07, "isotope": "2H", "quadrupole_coupling_size_MHz": 0.201, "highest_NQR_line_MHz": 0.154}, "O1": {"Vzz_1e21_V_per_m2": -22.5, "asymmetry": 0.6, "isotope": "17O", "quadrupole_coupling_size_MHz": 13.9, "highest_NQR_line_MHz": 3.93}, "O2": {"Vzz_1e21_V_per_m2": -22.0, "asymmetry": 0.68, "isotope": "17O", "quadrupole_coupling_size_MHz": 13.6, "highest_NQR_line_MHz": 3.81}, "N1": {"Vzz_1e21_V_per_m2": -5.97, "asymmetry": 0.4, "isotope": "14N", "quadrupole_coupling_size_MHz": 2.95, "highest_NQR_line_MHz": 2.51}, "N2": {"Vzz_1e21_V_per_m2": -2.07, "asymmetry": 0.2, "isotope": "14N", "quadrupole_coupling_size_MHz": 1.02, "highest_NQR_line_MHz": 0.818}, "N3": {"Vzz_1e21_V_per_m2": -8.32, "asymmetry": 0.98, "isotope": "14N", "quadrupole_coupling_size_MHz": 4.11, "highest_NQR_line_MHz": 4.09}, "N4": {"Vzz_1e21_V_per_m2": -9.29, "asymmetry": 0.18, "isotope": "14N", "quadrupole_coupling_size_MHz": 4.59, "highest_NQR_line_MHz": 3.65}, "I": {"Vzz_1e21_V_per_m2": 111, "asymmetry": 0.09, "Vzz_axis": "towards a neighbouring C", "isotope": "127I", "quadrupole_coupling_size_MHz": 1846, "highest_NQR_line_MHz": 553}}}, "ground_state": {"method": "r²SCAN+rVV10", "program": "dft", "energy_above_hull_meV_per_atom": 423, "magnetic_order": "none"}, "notes_on_the_results": {"notes": ["Among the atoms of I, Vzz lies along 2 different directions.", "By Löwdin's projections, I's p orbital along the axis of Vzz holds 1.09 electrons, and the two across it 1.94 each on average. These counts move charge from anions to cations, so they compare only between sites with like neighbours, and to about 0.03 electron. In our tests such counts followed large changes of a gradient, but not always those of about 10%.", "Where the asymmetry is near 1, Vzz's sign and axis say little.", "The remaining notes are on the crystal's structure and ground state.", "Its volume ends 6% smaller than in the measured structure from which it began. The calculation leaves out thermal and zero-point expansion.", "In our tests on crystals of molecules, so narrow a gap in r²SCAN+rVV10 was typically 25 to 40% narrower than HSE06's, which may itself be too narrow."]}, "run_times": {"this_property": ["r²SCAN+rVV10 single point with electric field gradients (60 atoms, 72 k-points): 31 s on 16 vCPUs (Intel Xeon).", "r²SCAN+rVV10 single point (60 atoms, 72 k-points): 87 s on 16 vCPUs (Intel Xeon).", "Together these used 31 vCPU-minutes."]}}